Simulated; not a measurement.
{"formula": "SrLa2SnN4", "space_group": "Cmcm", "property": "electronic permittivity and Born charges", "method": {"name": "HSE06 perturbation theory, with the ions held, on the structure from r²SCAN", "program": "dft", "known_error": "In our tests of HSE06 on 19 crystals without moments, the electronic permittivity was typically 2% from the measured one, and at worst 35% too low."}, "notes": ["The indices and the reflectance, at normal incidence, hold well below the gap and above the vibrations, and the polarisability is by Clausius and Mossotti's relation. A single permittivity is a mean over directions, and the single index and the reflectance follow from the mean electronic permittivity. The principal indices are listed lowest first, and the birefringence is their spread.", "Tensors have x along a and y in the plane of a and b, and a Born tensor is that of the atom at its site's listed position, with a row for each direction of the field. An element's sites are numbered in the structure's order.", "The values leave out spin–orbit coupling."], "caution": "Some of these results are doubtful; see the notes after them.", "structure": {"cell": {"a": 3.638, "b": 12.597, "c": 12.733}, "sites": [["Sr", "4c", 0, 0.1053, 0.25], ["La", "8f", 0, 0.3707, 0.0334], ["Sn", "4c", 0, 0.837, 0.25], ["N", "4a", 0, 0, 0], ["N", "4c", 0, 0.4331, 0.25], ["N", "8f", 0, 0.2617, 0.6224]], "relaxed_in": "r²SCAN", "starting_structure": "a calculated one from the Alexandria database"}, "values": {"electronic_permittivity": 6.55, "refractive_index": 2.56, "principal_refractive_indices": [2.511, 2.55, 2.614], "birefringence": 0.103, "reflectance_below_the_gap": 0.192, "electronic_polarisability_Å3_per_formula_unit": 22.6, "electronic_permittivity_tensor": [[6.83, 0, 0], [0, 6.5, 0], [0, 0, 6.3]], "born_charges_e": [{"site": "Sr", "mean": 2.49, "tensor": [[2.34, 0, 0], [0, 2.94, 0], [0, 0, 2.21]]}, {"site": "La", "mean": 4.05, "tensor": [[4.29, 0, 0], [0, 4.28, -0.01], [0, 0.08, 3.57]]}, {"site": "Sn", "mean": 3.14, "tensor": [[3.75, 0, 0], [0, 2.3, 0], [0, 0, 3.38]]}, {"site": "N1", "mean": -3.95, "tensor": [[-5.01, 0, 0], [0, -4.62, 1.01], [0, 0.58, -2.23]]}, {"site": "N2", "mean": -3.11, "tensor": [[-3.84, 0, 0], [0, -2.57, 0], [0, 0, -2.93]]}, {"site": "N3", "mean": -3.33, "tensor": [[-2.91, 0, 0], [0, -3.31, 0.49], [0, 0.54, -3.79]]}]}, "ground_state": {"method": "r²SCAN", "program": "dft", "energy_above_hull_meV_per_atom": 73, "magnetic_order": "none"}, "notes_on_the_results": {"notes": ["Those differ slightly, which adds to the error of any difference between the runs, and can by itself fail a check.", "The field's k-mesh was a little too coarse. So HSE06's response is corrected by two thirds of the change that r²SCAN shows from that mesh to a converged one, since HSE06's electronic permittivity changed by about that share in our tests. Uncorrected, the mean electronic permittivity is 6.47.", "Where the gap without exact exchange is narrow or closed, as it is here, HSE06's electronic permittivity can be far off.", "The structure's stability wasn't tested in HSE06. In r²SCAN a vibration at Γ is imaginary, at 81i cm⁻¹.", "The remaining notes are on the crystal's structure and ground state.", "At its size, the gap in r²SCAN is typically 20 to 40% too narrow, by our tests, and can be under half the real one."]}, "run_times": {"this_property": ["HSE06 single point (16 atoms, 40 k-points): 18 s on 16 vCPUs (AMD EPYC).", "HSE06 DFPT permittivity and Born charges with their ground state (16 atoms, 40 k-points): 3.2 h on 32 vCPUs (Intel Xeon).", "r²SCAN DFPT permittivity and Born charges with their ground state (16 atoms, 40 k-points): 58 s on 16 vCPUs (AMD EPYC).", "r²SCAN DFPT permittivity and Born charges with their ground state (16 atoms, 80 k-points, further k-points of its own for the field's response): 96 s on 16 vCPUs (Intel Xeon).", "Together these used 103 vCPU-hours."]}}